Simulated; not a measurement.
{"formula": "Rh7Ir4Pt", "space_group": "P-1", "property": "plasma frequency and Fermi velocity", "method": {"name": "r²SCAN", "program": "The DFT code and BoltzTraP2 26.3.1", "known_error": "In our tests on 28 metals, its plasma frequencies missed the measured ones by 13% in the median and were mostly too high, most of all in the magnets Fe and FeSn, at 1.7 and 2.6 times the measured."}, "notes": ["BoltzTraP2 interpolated the bands from 16101 irreducible k-points. The sums over the Fermi surface are at 300 K, without spin–orbit coupling. The plasma frequency is Drude's, unscreened. All electrons are taken to have one mean free path λ, which isn't calculated. Correlations that make electrons heavier are left out."], "caution": "Some of these results are doubtful; see the notes after them.", "structure": {"cell": {"a": 4.685, "b": 5.411, "c": 7.155, "alpha": 100.89, "beta": 109.13, "gamma": 90}, "sites": [["Rh", "1a", 0, 0, 0], ["Rh", "2i", 0.1682, 0.4162, 0.6631], ["Rh", "2i", 0.3342, 0.8356, 0.3365], ["Rh", "2i", 0.496, 0.2465, 0.0003], ["Ir", "2i", 0.1646, 0.9155, 0.6673], ["Ir", "2i", 0.3376, 0.3318, 0.3364], ["Pt", "1c", 0, 0.5, 0]], "relaxed_in": "r²SCAN", "starting_structure": "a calculated one from the Alexandria database"}, "values": {"plasma_frequency_eV": 6.52, "rms_fermi_velocity_1e5_m_per_s": 4.61, "resistivity_times_mean_free_path_1e-16_ohm_m2": 5.83, "lowest_plasma_frequency_eV": 5.6, "highest_plasma_frequency_eV": 7.31, "resistivity_times_mean_free_path_along_best_axis_1e-16_ohm_m2": 4.82, "resistivity_times_mean_free_path_along_worst_axis_1e-16_ohm_m2": 7.42}, "ground_state": {"method": "r²SCAN", "program": "dft", "energy_above_hull_meV_per_atom": 8, "magnetic_order": "none"}, "notes_on_the_results": {"notes": ["The plasma frequency is 7.31 eV at 19° from b, 6.54 at 15° from [111] and 5.60 at 9° from a, with a root mean square of 6.52. On their own k-mesh, these sums have 1.07 states per eV and atom at the Fermi level.", "The resistivity times λ is 4.82 × 10⁻¹⁶ Ω m² at 16° from b, 5.79 at 20° from the normal to the ab plane and 7.42 at 12° from a, with a harmonic mean of 5.83.", "These figures aren't quite converged: between the two densest k-meshes that were used, the lowest, the middle and the highest plasma frequency differ by 0.35, 0.32 and 0.34 eV, and their root mean square by 5%."]}, "run_times": {"this_property": ["r²SCAN single point with band energies, 36 runs (12 atoms, 280 k-points): from 17 s (bands at 320 k-points) to 92 s (bands at 805 k-points) on 16 vCPUs, summing to 26 min.", "BoltzTraP2, band interpolation and Boltzmann transport, 3 runs (12 atoms): from 5 s (14 bands, 242 irreducible k-points) to 30 s (16 bands, 1,924 irreducible k-points) on 4 vCPUs (AMD EPYC), summing to 44 s.", "BoltzTraP2, band interpolation and Boltzmann transport, 2 runs (12 atoms, 16 bands): 1.8 min (5,475 irreducible k-points) and 16 min (16,101 irreducible k-points) on 32 vCPUs.", "Together these used 16 vCPU-hours."]}}